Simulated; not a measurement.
{"formula": "AgBSe2", "space_group": "P2_1", "property": "spin–orbit splittings at the band edges", "method": {"name": "r²SCAN with spin–orbit coupling", "program": "dft", "known_error": "In our tests on 11 semiconductors with no atom heavier than tellurium, r²SCAN's split-off energies were typically 5% under the measured ones (in Carrier and Wei, arXiv:cond-mat/0403409), while its gaps are usually too narrow, and its spin splittings have had only one test against measurement (Sakano et al., arXiv:1205.3005)."}, "notes": ["The bands, and so the gap, were made self-consistent with spin–orbit coupling, with no atom moved.", "Coordinates of k are in the reciprocal axes of the conventional cell.", "The remaining notes are on the crystal's structure and ground state.", "r²SCAN puts Cu's and Ag's filled d levels too high, so such a compound's gap is typically 0.6 to 1.1 eV too narrow, and can close."], "caution": "The crystal's structure or ground state is in some doubt; see the notes after the results.", "values": {"r²SCAN_gap_without_the_coupling_eV": 1.01, "r²SCAN_gap_with_the_coupling_eV": 0.98, "valence_top_at": "near k = (0.01, 0, 0.08)", "conduction_bottom_at": "near k = (0.51, 0, −0.19)", "valence_spin_splitting_meV": 36, "valence_spin_splitting_coefficient_α_eV_Å": 0.26, "conduction_spin_splitting_meV": 14}, "structure": {"cell": {"a": 4.465, "b": 5.933, "c": 6.9, "beta": 97.69}, "sites": [["Ag", "2a", 0.0804, 0, 0.4736], ["B", "2a", 0.1028, 0.5168, 0.1059], ["Se", "2a", 0.1504, 0.1806, 0.1015], ["Se", "2a", 0.3415, 0.6429, 0.3357]], "relaxed_in": "r²SCAN", "starting_structure": "a calculated one from the Alexandria database"}, "ground_state": {"method": "r²SCAN", "program": "dft", "energy_above_hull_meV_per_atom": 87, "magnetic_order": "none"}, "notes_on_the_results": {"notes": ["Without the coupling, neither edge is a threefold level that lies clear of the other bands, so no split-off energy is given.", "Spins at the valence edge: the band's two branches lie 36 meV apart. The edge lies 0.079 Å⁻¹ from Γ, where time reversal makes them meet, and 11 meV higher than the band there. Near Γ they part by 2αk, with a linear coefficient α of 0.26 eV Å along [1 0 1] and next to nothing across it. The spins keep mostly to one axis, roughly along [3 0 −1]. Their component along it makes up 99% of their squared length, with each direction of k weighted by its splitting squared. Rashba's pattern makes up 42% of the spins' squared length, with the same weights.", "Spins at the conduction edge: the band's two branches lie 14 meV apart. The edge lies 0.174 Å⁻¹ from the zone-boundary point k = (0.5, 0, 0), where time reversal makes them meet, and 44 meV lower than the band there. That is more than the splitting, so the edge has been moved by something else, and no linear coefficient describes it.", "The remaining notes are on the crystal's structure and ground state.", "Another structure of this formula, one built by analogy with a form of CuBSe₂, in space group I-42d, lies 34 meV per atom below the crystal."]}, "run_times": {"this_property": ["r²SCAN+SOC single point with band energies (8 atoms, 54 k-points, with a search for the band edges over many further k-points): 21 s on 16 vCPUs (AMD EPYC)."]}}